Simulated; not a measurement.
{"subject": "Segregation of Mo in place of W to the (114)[1-10] symmetric tilt boundary of WSi2 (C11b)", "series": ["Guests in place of W at the (114)[1-10] symmetric tilt boundary of WSi2 (C11b), in which the guest changes", "Mo in place of W at the grain boundaries of WSi2 (C11b), in which the boundary changes"], "method": "Plane-wave PAW r²SCAN, at a cutoff of 450 eV, with no spin–orbit coupling, zero-point energy or entropy. The periodic cell has 144 sites and one guest for every 0.82 nm² of the boundary, 9.1 Å from its images. Its size is fixed, and its second boundary, whose atoms are held, is 12.0 Å away. The learned potential PET-MAD proposed forms at the boundary from 37 starts. r²SCAN relaxed 5 of those forms, mostly the likeliest to be lowest. The perfect crystal, in a cell of 81 sites, was searched likewise. Throughout, the perfect crystal included, the guest replaces one W atom. It may prefer another sort of site, which isn't compared here. A guest beside a vacancy wasn't tried, and a large one may lie lower there. Relaxations ran to 0.015 eV/Å, looser than the program's default, on 4 k-points with a Gaussian smearing of 0.25 eV. Each energy is a single point on 29 k-points, at a smearing of 0.15 eV, with a search for lower electronic states, extrapolated to no smearing. In those the program solves a few k-points and interpolates to the rest, which isn't its default, and the search's trials take a coarser mesh. The other cells' meshes are about as dense. The other methods are such single points on r²SCAN's lowest structures, scaled to their own volume of WSi2: PBEsol (330 eV, lengths × 0.9988) and RPBE (330 eV, lengths × 1.011). Neighbours are an element's atoms up to 1.25 times as far as its nearest. A segregation energy is a form's energy less that of the guest's lowest form in the perfect crystal, so a negative one means that the boundary binds it. The perfect crystal's lowest form was also relaxed in r²SCAN in a cell of 432 sites. That changes its lowest energy by +0.00 eV in r²SCAN, +0.01 eV in PBEsol and +0.01 eV in RPBE, and the segregation energies count from there. Whether the guest would dissolve or precipitate isn't tested.", "known_errors": "In our tests on 6 cases in conducting compounds, twice the area moved the lowest segregation energy by 0.03 eV on average (3% of the mean size, and at most 0.05 eV), and the change in the work of separation by 0.02 eV on average (2% of the mean size, and at most 0.03 eV). Harder searches on other potentials found a form over 0.05 eV lower, in the bulk or at the boundary, in 1 of 20 random cases, and on the faces in 1 of 20. The wider cells were of NiAl, RuAl and TiN, the searches were in those, ZrN and TaN, and neither had a silicide or an antisite. In MoSi2 and WSi2 a defect's energy can converge slowly with the cell's size. So a weak binding's sign may differ at a lower coverage. ", "lab_check": "Too few measurements could be compared to pass or fail our segregation energies in conducting compounds. Against the only one, a loosely measured free energy in NiAl, r²SCAN bound the guest too strongly, by 438% of the measured size.", "clean_boundary": {"method": "r²SCAN", "crystal": "C11b", "disorientation_deg": 81.48, "energy_J_m2": 2.038, "excess_volume_A": 0.17, "work_of_separation_J_m2": 3.56, "roomiest_hole_radius_A": 2.04, "roomiest_hole_radius_in_the_bulk_A": 1.74, "repeat_in_coincidence_cells": 1, "found_by": "A search of 1,028 trials on interatomic potentials, ranked by the learned PET-MAD, varied the grains' slide, the boundary's number of atoms and its repeat, at the crystal's composition. r²SCAN relaxed the lowest candidates, and this is the lowest of those that ended soundly, or the simplest that ties with it. Another form lies within 3% of its energy."}, "in_the_perfect_crystal": [{"form": "in place of W", "r²SCAN": {"site_without_the_guest": {"neighbours": "10 Si at a mean 2.61 Å and 4 W at a mean 3.21 Å", "Voronoi_volume_A3": 13.4}, "guest_to_neighbours_A": {"Si": [2.61, 2.61, 2.61, 2.61, 2.61, 2.61, 2.61, 2.61, 2.61, 2.61], "W": [3.21, 3.21, 3.21, 3.21]}, "guest_Voronoi_volume_A3": 13.3, "largest_move_of_the_host_A": 0.0, "guest_Bader_charge_e": 0.18}}], "at_the_boundary": [{"form": "in place of W, 2.1 Å from the plane (the roomiest site)", "such_places_per_nm2": 3.68, "r²SCAN": {"site_without_the_guest": {"neighbours": "9 Si at a mean 2.61 Å and 5 W at a mean 3.23 Å", "Voronoi_volume_A3": 14.2}, "guest_to_neighbours_A": {"Si": [2.54, 2.56, 2.57, 2.58, 2.6, 2.6, 2.64, 2.66, 2.67], "W": [3.09, 3.15, 3.24, 3.29, 3.43]}, "guest_Voronoi_volume_A3": 14.1, "largest_move_of_the_host_A": 0.02, "guest_Bader_charge_e": 0.22, "segregation_energy_eV": -0.05}}, {"form": "in place of W, 1.1 Å from the plane", "such_places_per_nm2": 3.68, "r²SCAN": {"site_without_the_guest": {"neighbours": "8 Si at a mean 2.55 Å and 5 W at a mean 3.31 Å", "Voronoi_volume_A3": 14.1}, "guest_to_neighbours_A": {"Si": [2.45, 2.48, 2.49, 2.57, 2.57, 2.58, 2.62, 2.63], "W": [3.06, 3.14, 3.28, 3.28, 3.75]}, "guest_Voronoi_volume_A3": 14.1, "largest_move_of_the_host_A": 0.03, "guest_Bader_charge_e": 0.17, "segregation_energy_eV": -0.05}}, {"form": "in place of W, 2.5 Å from the plane", "such_places_per_nm2": 3.68, "r²SCAN": {"site_without_the_guest": {"neighbours": "10 Si at a mean 2.64 Å and 4 W at a mean 3.21 Å", "Voronoi_volume_A3": 13.9}, "guest_to_neighbours_A": {"Si": [2.56, 2.57, 2.59, 2.6, 2.6, 2.6, 2.62, 2.63, 2.64, 2.96], "W": [3.14, 3.17, 3.23, 3.29]}, "guest_Voronoi_volume_A3": 13.9, "largest_move_of_the_host_A": 0.02, "guest_Bader_charge_e": 0.26, "segregation_energy_eV": -0.04}}, {"form": "in place of W, 3.6 Å from the plane (the tightest site)", "such_places_per_nm2": 3.68, "r²SCAN": {"site_without_the_guest": {"neighbours": "10 Si at a mean 2.62 Å and 4 W at a mean 3.21 Å", "Voronoi_volume_A3": 13.5}, "guest_to_neighbours_A": {"Si": [2.55, 2.57, 2.61, 2.61, 2.62, 2.62, 2.63, 2.64, 2.64, 2.67], "W": [3.15, 3.2, 3.22, 3.24]}, "guest_Voronoi_volume_A3": 13.4, "largest_move_of_the_host_A": 0.01, "guest_Bader_charge_e": 0.21, "segregation_energy_eV": -0.01}}, {"form": "in place of W, 0.6 Å from the plane", "such_places_per_nm2": 3.68, "r²SCAN": {"site_without_the_guest": {"neighbours": "10 Si at a mean 2.64 Å and 4 W at a mean 3.33 Å", "Voronoi_volume_A3": 14.2}, "guest_to_neighbours_A": {"Si": [2.51, 2.53, 2.53, 2.57, 2.6, 2.64, 2.71, 2.73, 2.76, 2.77], "W": [3.06, 3.09, 3.43, 3.81]}, "guest_Voronoi_volume_A3": 14.1, "largest_move_of_the_host_A": 0.02, "guest_Bader_charge_e": 0.29, "segregation_energy_eV": 0.0}}], "lowest_form": {"segregation_energy_eV": {"r²SCAN": -0.05, "PBEsol": -0.04, "RPBE": -0.04}, "agreement": "In r²SCAN, PBEsol and RPBE the value is within 0.05 eV of zero."}, "cohesion": {"method": "The cell is parted at the weakest cut that was found for the clean boundary (others may be as weak) by 13 Å of vacuum, with a dipole correction, and relaxed. The change in the work of separation is the guest's energy on the faces less that in its lowest form at the boundary (Rice and Wang's measure), so a positive one strengthens it and a negative one embrittles it. This is ideal brittle parting, with no plasticity, and it matters only as far as the guest gathers there. r²SCAN relaxed 2 of the potential's forms on the faces.", "lab_check": "Too few measurements could be compared to pass or fail our changes to cohesion in conducting compounds. r²SCAN had the right sign for 0 of 2 guests that mechanical tests find to strengthen NiAl's boundaries, or for 2 of 2 with the guest left where the cut finds it. No other compound was checked.", "with_the_guest_in_its_lowest_form_on_or_just_under_either_face": {"form": "in place of W, 1.0 Å beneath the outermost plane of a face that ends in Si, though open to the vacuum", "r²SCAN": {"site_without_the_guest": {"neighbours": "7 Si at a mean 2.56 Å and 2 W at a mean 3.10 Å"}, "guest_to_neighbours_A": {"Si": [2.47, 2.51, 2.52, 2.52, 2.57, 2.65, 2.66], "W": [3.11, 3.12]}, "largest_move_of_the_host_A": 0.05, "guest_Bader_charge_e": 0.34, "change_in_work_function_eV": 0.0, "segregation_energy_eV": -0.06}, "change_in_work_of_separation_eV_per_guest": {"r²SCAN": -0.01, "PBEsol": -0.01, "RPBE": 0.0}, "at_this_coverage": {"r²SCAN": {"J_m2": 0.0, "percent_of_the_clean_work": -0.1}}, "agreement": "In r²SCAN, PBEsol and RPBE the value is within 0.05 eV of zero."}, "with_the_guest_left_where_that_cut_finds_it": "That cut misses the guest, which stays 2.4 Å under a face."}, "structure": {"about": "The lowest form at the boundary, relaxed in r²SCAN, in Å, from the guest outwards. The boundary is normal to z.", "cell": [[6.813, -5.988, 0.0], [6.813, 5.988, 0.0], [0.0, 0.0, 24.01]], "atoms": "Mo 0.00 0.00 0.00; Si 2.19 -0.75 -1.03; Si 0.11 2.52 -0.41; Si -2.23 0.85 0.95; Si 0.05 -0.86 2.43; Si 0.10 -2.56 0.48; Si 0.04 1.69 1.98; Si 2.31 0.85 0.96; Si -0.45 -1.81 -1.90; Si -2.34 -0.75 -1.04; W -2.03 1.76 -1.52; W -2.21 -1.72 1.45; W 2.33 -1.72 1.45; W 0.81 -0.15 -3.18; W 2.53 1.75 -1.53; Si 0.38 2.27 -2.77; Si -2.18 3.43 0.48; Si -2.15 -3.46 -0.41; Si -2.22 -0.01 3.44; Si 2.32 -0.01 3.45; Si 2.37 3.43 0.48; Si 2.39 -3.46 -0.41; Si -1.52 0.64 -3.99; W -2.23 2.55 2.94; W 0.04 0.83 4.41; W 0.25 -4.23 -1.53; W 0.06 4.27 1.45; W 0.04 -3.43 2.94; W 2.31 2.56 2.94; W 4.54 0.00 0.00; W -4.55 0.00 -0.01; Si 0.71 -2.70 -3.71; Si 4.08 -1.81 -1.90; W -3.75 -0.14 -3.18; Si 1.80 4.17 -1.90; Si -1.88 -3.70 -2.77; Si 3.02 0.64 -4.01; Si -4.49 -0.86 2.43; Si -4.50 1.69 1.98; Si -1.56 3.29 -3.71; Si -2.22 -2.58 3.92; Si 0.05 3.41 3.92; Si 0.04 -5.14 0.96; Si 2.32 -2.58 3.92; Si 0.04 -1.74 4.94; W -1.58 -1.89 -4.63; Si 4.59 -0.86 2.43; Si 4.59 1.69 1.98; Si -0.07 5.24 -1.03; Si 0.74 1.52 -5.15; Si -4.16 2.28 -2.77; Si 0.71 -1.01 -5.61; Si 2.98 3.28 -3.71; W 2.96 -1.89 -4.63; Si -2.22 1.67 5.42; Si 2.32 1.67 5.42; W 5.34 -0.14 -3.17; W 0.69 4.10 -4.63; W -4.50 0.83 4.41; W -2.23 -0.88 5.91; W 2.31 -0.88 5.91; W 4.59 0.83 4.41; Si -3.80 1.52 -5.15; W -1.54 2.38 -6.09; Si -1.55 -0.17 -6.58; Si 0.02 -0.02 6.86; Si -3.83 -1.01 -5.61; Si 0.06 2.52 6.40; Si -4.50 -1.74 4.94; Si 0.05 -4.31 5.42; Si 4.59 -1.74 4.94; Si -1.53 -4.47 -5.15; W 0.73 -3.61 -6.10; W 3.00 2.38 -6.10; Si 2.99 -0.17 -6.58; Si -6.06 0.64 -4.00; Si -6.77 -0.01 3.44; Si -2.21 -3.47 6.40; Si 2.33 -3.47 6.40; W 0.73 0.67 -7.59; Si -1.54 -2.74 -7.06; Si 5.25 -1.01 -5.60; Si 0.73 3.24 -7.06; W 0.04 5.11 5.91; W 0.08 -2.59 7.38; Si 3.00 -2.74 -7.06; Si -4.52 -0.02 6.86; Si 4.57 -0.02 6.86; Si 0.73 -1.90 -8.08; Si -2.26 0.87 8.01; Si 2.28 0.87 8.01; W -2.19 3.39 7.38; W 2.35 3.39 7.38; W -3.82 0.67 -7.59; Si -2.21 -1.78 8.29; Si 2.33 -1.78 8.29; Si -1.55 1.51 -8.56; Si -6.09 -0.17 -6.58; W -0.04 1.65 8.83; Si -3.82 -1.90 -8.08; Si -1.55 4.09 -8.08; Si 3.00 1.51 -8.56; W -1.54 -1.05 -9.06; W 5.27 0.67 -7.59; Si 0.39 -0.77 9.23; Si 0.06 4.21 8.29; Si 0.01 -5.12 8.01; W 3.00 -1.05 -9.06; Si 0.72 -4.48 -8.56; Si 0.72 2.37 -9.57; W 4.50 1.65 8.83; Si 0.73 -0.18 -10.02; W -4.58 1.65 8.83; Si -4.15 -0.77 9.23; W 0.73 4.94 -9.06; Si -1.55 -3.62 -9.57; Si -1.03 -2.67 10.10; Si 4.93 -0.77 9.23; Si -3.82 2.37 -9.57; W -1.75 -0.25 10.48; Si 1.24 3.32 10.10; Si -3.81 -0.18 -10.02; W 2.80 -0.25 10.48; W 0.71 -2.77 -10.56; Si 3.51 -2.67 10.10; W -1.56 3.22 -10.55; Si -1.54 0.66 -11.05; Si -1.42 2.25 10.97; Si 5.27 -0.18 -10.02; W 2.99 3.22 -10.55; Si 3.01 0.66 -11.05; Si 0.85 -3.74 10.97; Si 3.12 2.25 10.97; Si 0.66 -1.02 11.59; Si -1.59 -1.93 -11.53; Si 2.95 -1.93 -11.53; W 0.78 1.50 12.00; W -6.29 -0.25 10.48; Si 0.68 4.06 -11.53; Si -3.89 -1.02 11.59; Si 0.73 -5.33 -11.05; W -3.76 1.50 12.00; Si 5.20 -1.02 11.59; W -1.49 -4.48 12.00"}, "run_times": ["relaxations with the learned potential PET-MAD, which propose the guest's sites, 3 runs (81 to 144 atoms): 63 to 109 s each on 16 vCPUs (AMD EPYC, Intel Xeon).", "r²SCAN relaxation, 14 runs (81 to 144 atoms): 49 to 714 s each on 8 vCPUs (AMD EPYC, Intel Xeon).", "r²SCAN single point, with a search for lower electronic states, in the DFT code, 4 runs (81 atoms): 245 to 463 s each on 8 vCPUs (AMD EPYC, Intel Xeon).", "PBEsol stresses of the perfect crystal, for its lattice, in the DFT code (3 atoms): 22 s on 16 vCPUs (AMD EPYC).", "PBEsol single point, with a search for lower electronic states, in the DFT code, 4 runs (81 atoms): 85 to 254 s each on 8 vCPUs (AMD EPYC, Intel Xeon).", "RPBE stresses of the perfect crystal, for its lattice, in the DFT code (3 atoms): 25 s on 16 vCPUs (AMD EPYC).", "RPBE single point, with a search for lower electronic states, in the DFT code, 4 runs (81 atoms): 80 to 147 s each on 8 vCPUs (AMD EPYC).", "r²SCAN single point, with a search for lower electronic states, in the DFT code, 9 runs (144 atoms): 324 to 2,228 s each on 16 vCPUs (AMD EPYC, Intel Xeon).", "PBEsol single point, with a search for lower electronic states, in the DFT code, 4 runs (144 atoms): 155 to 311 s each on 16 vCPUs (AMD EPYC, Intel Xeon).", "PBEsol single point, with a search for lower electronic states, in the DFT code, 3 runs (144 to 432 atoms): 16 to 31 s each on one H100.", "RPBE single point, with a search for lower electronic states, in the DFT code, 4 runs (144 atoms): 293 to 632 s each on 16 vCPUs (AMD EPYC, Intel Xeon).", "RPBE single point, with a search for lower electronic states, in the DFT code, 3 runs (144 to 432 atoms): 18 to 31 s each on one H100.", "r²SCAN relaxation (432 atoms): 16 s on one H100.", "r²SCAN single point, with a search for lower electronic states, in the DFT code, 2 runs (432 atoms): 64 s each on one H100."]}